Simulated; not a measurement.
{"formula": "Ca2MgMoO6", "space_group": "P2_1/c", "property": "effective masses", "method": {"name": "r²SCAN without spin–orbit coupling or phonons, as the bare bands' conductivity masses, averaged over each edge's carriers at 300 K", "program": "The DFT code and BoltzTraP2 26.3.1", "known_error": "We have no test on bands as narrow as its holes', whose masses depend strongly on the functional, and whose real carriers often hop as small polarons, while in our tests the electrons' masses of 12 semiconductors were 8% off HSE06's."}, "notes": ["A carrier's mass is the harmonic mean over directions.", "The distance to the next band is the least at one k-point, among the states within 0.1 eV of the edge.", "Coordinates of k are in the reciprocal axes of the conventional cell.", "The remaining notes are on the crystal's structure and ground state.", "The gap in r²SCAN is typically 20 to 30% too narrow, by our tests."], "values": {"electron_mass_mₑ": 1.9, "electron_masses_by_direction_mₑ": {"along b": 1.5, "at 5° from a": 1.9, "at 5° from the normal to the ab plane": 2.5}, "electron_density_of_states_mass_mₑ": 2.1, "effective_density_of_conduction_states_at_300_K_per_cm3": 7.4e+19, "conduction_bottom_at": "Γ", "distance_to_the_next_conduction_band_eV": 0.0, "hole_mass_mₑ": 11, "hole_masses_by_direction_mₑ": {"at 4° from the normal to the bc plane": 6.5, "at 4° from c": 16, "along b": 21}, "hole_density_of_states_mass_mₑ": 16, "effective_density_of_valence_states_at_300_K_per_cm3": 1.5e+21, "valence_top_at": "near k = (0.38, 0, −0.57)", "distance_to_the_next_valence_band_eV": 0.0}, "structure": {"cell": {"a": 5.39, "b": 5.551, "c": 9.378, "beta": 124.97}, "sites": [["Ca", "4e", 0.236, 0.0523, 0.7479], ["Mg", "2a", 0, 0, 0], ["Mo", "2d", 0.5, 0, 0.5], ["O", "4e", 0.1698, 0.195, 0.4563], ["O", "4e", 0.2592, 0.716, 0.4511], ["O", "4e", 0.348, 0.0272, 0.2595]], "relaxed_in": "r²SCAN", "starting_structure": "a calculated one from the Alexandria database"}, "ground_state": {"method": "r²SCAN", "program": "dft", "energy_above_hull_meV_per_atom": 0, "magnetic_order": "none"}, "run_times": {"this_property": ["r²SCAN single point with band energies, 5 runs (20 atoms, 36 k-points): from 9 s (bands at 74 k-points) to 23 s (bands at 320 k-points) on 16 vCPUs (AMD EPYC), summing to 93 s.", "r²SCAN single point with band energies, 2 runs (20 atoms, 36 k-points): 11 s (bands at 1 k-point) and 14 s (bands at 12 k-points) on 4 vCPUs (AMD EPYC).", "BoltzTraP2, band interpolation and Boltzmann transport (20 atoms, 15 bands, 602 irreducible k-points): 35 s on 4 vCPUs (AMD EPYC).", "Together these used 29 vCPU-minutes."]}}